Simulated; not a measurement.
{"formula": "Y2ScAuN", "space_group": "P4/mmm", "property": "Mössbauer parameters", "of": {"nucleus": "197Au"}, "method": {"name": "r²SCAN", "program": "dft", "known_error": "Those of linear gold(I) were 11 to 38% too small, and those of square-planar gold(III) up to 1.9 mm/s off, most of all where the measured one is near zero."}, "notes": ["Spin–orbit coupling is left out, which can move the gradients at and beside Au. In our tests it moved some heavy elements' by next to nothing, and Bi's in Bi₂Se₃ by over half.", "The line was fitted to shifts from −1.47 to +2.45 mm/s, so one outside that range may be further off."], "values": {"sites": {"Au": {"isomer_shift_mm_per_s": null, "quadrupole_splitting_mm_per_s": 2.84, "Vzz_1e21_V_per_m2": 26.8, "asymmetry": 0, "Vzz_axis": "along c"}}}, "structure": {"cell": {"a": 4.829, "c": 4.261}, "sites": [["Y", "2e", 0, 0.5, 0.5], ["Sc", "1a", 0, 0, 0], ["Au", "1c", 0.5, 0.5, 0], ["N", "1b", 0, 0, 0.5]], "relaxed_in": "r²SCAN", "starting_structure": "a calculated one from the Alexandria database"}, "ground_state": {"method": "r²SCAN", "program": "dft", "energy_above_hull_meV_per_atom": 100, "magnetic_order": "none"}, "notes_on_the_results": {"notes": ["The parameters are for atoms at rest. Velocities are for the γ ray of 77.3 keV. The splitting has the sign of eQVzz, for the ground level's tabulated quadrupole moment Q of +547 mb (Stone, IAEA, INDC(NDS)-0833, 2021).", "At Au the isomer shift comes out as +4.39 mm/s.", "By Löwdin's projections in the DFT code, Au's d orbitals hold 9.55 electrons, and dxy + dx²−y² − (dxz + dyz)/2 − dz² is 0.00, with z along the axis of Vzz. These counts move charge from anions to cations, so they compare only between sites with like neighbours, and to about 0.03 electron. A positive imbalance makes Vzz more positive, but uneven p orbitals, which aren't counted, often outweigh it.", "The isomer shift is against a source in Pt, from the density at the nucleus by a straight line that is fitted to the measured shifts of 12 sites. It misses those by nearly a fifth of their range, so the shift isn't given as a value."]}, "run_times": {"this_property": ["r²SCAN single point with electric field gradients (5 atoms, 3,744 k-points): 91 s on 4 vCPUs (Intel Xeon).", "r²SCAN single point with electric field gradients on a coarser k-mesh as a check (5 atoms, 1,936 k-points): 21 s on 4 vCPUs (Intel Xeon).", "r²SCAN single point (5 atoms, 800 k-points): 8 s on 4 vCPUs (AMD EPYC).", "Together these used 8.0 vCPU-minutes."]}}